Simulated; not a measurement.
{"material": "amorphous AlTaO₄ on GaAs", "family": "amorphous insulators on silicon, germanium and other cubic channels", "design": {"channel": "GaAs", "host": "Al", "guest": "Ta", "share": 0.5, "nitrogen": 0}, "what": "one cell of amorphous AlTaO₄", "formula": "Al18Ta18O72", "method": "Quenched from the melt with the learned potential PET-MAD, which also gave the vibrations, and relaxed with its cell in r²SCAN (our DFT code). The gap with vibrations is from one snapshot, so its difference from the gap at rest is noisy. A gap is at Γ. It passes over one filled level for every 20 anions, and up to as many empty ones that are spread over fewer than ten atoms. The optical permittivity is from r²SCAN in VASP.", "check_against_measurements": {"summary": "This method failed its check, against internal photoemission from one group on 12 channels and photoemission from seven groups on silicon. Between channels, a change in the insulator's conduction edge over the channel's valence edge was 0.68 eV off (root mean square), where 0.5 was allowed and predicting no change gives 0.70. A change of insulator was 0.69 eV off for electrons, against 0.64, and 0.87 for holes, against 0.92. Without silica, both were about twice as far off as predicting no change. Against internal photoemission, the conduction edges of insulators other than silica lay 0.5 eV too low on silicon, on average, and 0.5 eV too high on germanium. Barriers for holes were 0.7 eV too high on average, and Al₂O₃'s and HfO₂'s on silicon 0.9 to 2.3 eV too high. Nine of the alloy channels weren't compared, SiGe among them. The channel's gap, which the barrier for electrons subtracts, is unchecked, as are the density, the permittivity and the bonds.", "properties": {}}, "caveats": ["By our own rule, a cell is partly crystallised if its cations' strongest Bragg peak is over half a perfect crystal's. Glassy ones have 0.15 to 0.4 of it, and some lie between.", "The hybrid's gaps of these glasses can miss those of real films by about 2 eV either way. Silica's is 9.9 eV against a measured 8.9 (Afanas'ev and Stesmans, 2000)."], "quench_ps": 14.4, "partly_crystallised": false, "density_g_cm3": 5.226, "optical_permittivity_zz": 3.101, "gap_ev": {"r2scan": 4.295, "hse06": 5.447, "dielectric_dependent_pbe0": 6.933, "dielectric_dependent_pbe0_with_vibrations": 6.349}, "cations": {"Al": {"anions_around": 4.444, "median_bond_angstrom": 1.798}, "Ta": {"anions_around": 5.167, "median_bond_angstrom": 1.933}}, "largest_force_left_ev_angstrom": 0.044, "structure_from_learned_potential": {"lattice_angstrom": [[11.586, 0.0, 0.0], [0.0, 11.586, 0.0], [0.0, 0.0, 11.586]], "sites_fractional": [["O", 0.9453, 0.9155, 0.2274], ["O", 0.6044, 0.3097, 0.3195], ["O", 0.2028, 0.8766, 0.2662], ["O", 0.1203, 0.319, 0.0018], ["O", 0.0756, 0.1131, 0.3006], ["O", 0.4353, 0.4558, 0.814], ["Ta", 0.2862, 0.3341, 0.3846], ["Ta", 0.1477, 0.2269, 0.1252], ["Ta", 0.2748, 0.617, 0.5311], ["O", 0.1117, 0.0654, 0.0826], ["Ta", 0.1007, 0.6347, 0.7733], ["O", 0.5982, 0.8389, 0.9622], ["O", 0.3066, 0.1981, 0.1076], ["Ta", 0.8109, 0.5421, 0.5122], ["Ta", 0.9403, 0.3182, 0.6472], ["O", 0.6265, 0.1638, 0.5037], ["Al", 0.6971, 0.6315, 0.2526], ["O", 0.2944, 0.2745, 0.7121], ["O", 0.9944, 0.7364, 0.7008], ["O", 0.0456, 0.1758, 0.6398], ["Al", 0.6531, 0.2878, 0.5932], ["Al", 0.051, 0.4886, 0.4249], ["Al", 0.6, 0.8757, 0.2815], ["O", 0.0508, 0.5429, 0.8922], ["O", 0.7965, 0.2497, 0.6455], ["O", 0.1956, 0.3214, 0.2574], ["Al", 0.4319, 0.5811, 0.2974], ["O", 0.3495, 0.8459, 0.0502], ["O", 0.9059, 0.1224, 0.4667], ["O", 0.3921, 0.8734, 0.7882], ["Al", 0.5657, 0.427, 0.4122], ["O", 0.7256, 0.8139, 0.7515], ["O", 0.3951, 0.1995, 0.3578], ["O", 0.2035, 0.4854, 0.4318], ["Ta", 0.7803, 0.9599, 0.7902], ["O", 0.797, 0.6616, 0.9608], ["Al", 0.843, 0.817, 0.2915], ["O", 0.9869, 0.3387, 0.7995], ["O", 0.4562, 0.0522, 0.9714], ["Al", 0.3809, 0.7185, 0.7775], ["O", 0.8158, 0.9099, 0.9499], ["O", 0.154, 0.7307, 0.4826], ["O", 0.9965, 0.3638, 0.4931], ["Ta", 0.8864, 0.4348, 0.2125], ["Ta", 0.6464, 0.2258, 0.8895], ["Al", 0.9369, 0.0488, 0.6031], ["Al", 0.332, 0.8268, 0.334], ["O", 0.3916, 0.5912, 0.1589], ["O", 0.7217, 0.15, 0.0125], ["O", 0.9242, 0.0158, 0.7565], ["Ta", 0.0131, 0.7811, 0.5381], ["O", 0.6923, 0.419, 0.5095], ["Al", 0.669, 0.6822, 0.7127], ["Ta", 0.3704, 0.9233, 0.6139], ["O", 0.6139, 0.7, 0.1313], ["O", 0.9058, 0.8033, 0.4244], ["O", 0.5175, 0.6648, 0.7232], ["O", 0.6116, 0.9988, 0.3773], ["O", 0.7398, 0.3578, 0.8955], ["O", 0.1557, 0.5573, 0.6463], ["O", 0.8714, 0.4716, 0.6477], ["O", 0.9017, 0.4363, 0.0345], ["Ta", 0.5493, 0.1661, 0.3473], ["Al", 0.1999, 0.1782, 0.6334], ["O", 0.796, 0.1155, 0.2464], ["O", 0.0166, 0.4991, 0.2746], ["O", 0.4125, 0.44, 0.3592], ["O", 0.9838, 0.2804, 0.1869], ["O", 0.5526, 0.1243, 0.1809], ["O", 0.2773, 0.048, 0.6478], ["O", 0.8067, 0.5511, 0.3407], ["Al", 0.4889, 0.6395, 0.0622], ["Ta", 0.743, 0.5071, 0.9723], ["O", 0.4599, 0.8413, 0.2655], ["O", 0.829, 0.7296, 0.1693], ["O", 0.2249, 0.2493, 0.5013], ["O", 0.3328, 0.9082, 0.4618], ["O", 0.2333, 0.7013, 0.8226], ["O", 0.5717, 0.283, 0.7297], ["O", 0.4418, 0.6747, 0.9194], ["Ta", 0.913, 0.1887, 0.3236], ["O", 0.6903, 0.9253, 0.1599], ["O", 0.5795, 0.5646, 0.3362], ["Al", 0.6986, 0.0752, 0.1374], ["O", 0.7793, 0.99, 0.604], ["Ta", 0.74, 0.7954, 0.0408], ["O", 0.6707, 0.0801, 0.8053], ["O", 0.6831, 0.5606, 0.8091], ["O", 0.3702, 0.5054, 0.5983], ["O", 0.9712, 0.5995, 0.4931], ["O", 0.5245, 0.9619, 0.5996], ["Ta", 0.4216, 0.3655, 0.6851], ["Al", 0.4471, 0.1675, 0.0658], ["Ta", 0.0895, 0.9762, 0.2171], ["Al", 0.0138, 0.402, 0.9323], ["O", 0.7275, 0.6584, 0.5748], ["Al", 0.532, 0.5653, 0.8479], ["O", 0.3331, 0.7457, 0.625], ["O", 0.0345, 0.9365, 0.5629], ["O", 0.3491, 0.6747, 0.3887], ["O", 0.5021, 0.3434, 0.5364], ["O", 0.6995, 0.775, 0.3338], ["O", 0.7421, 0.5073, 0.1462], ["Al", 0.6506, 0.0133, 0.5299], ["O", 0.5193, 0.2659, 0.9757], ["Ta", 0.4461, 0.8959, 0.9462], ["O", 0.8331, 0.3314, 0.3282], ["O", 0.5789, 0.5232, 0.9945]]}, "structure_after_r2scan": {"lattice_angstrom": [[11.412, 0.296, -0.061], [0.296, 11.689, 0.391], [-0.061, 0.391, 11.68]], "sites_fractional": [["O", 0.9467, 0.9104, 0.1834], ["O", 0.6063, 0.3103, 0.3172], ["O", 0.2068, 0.8689, 0.2543], ["O", 0.1319, 0.3385, 0.0032], ["O", 0.059, 0.0755, 0.3158], ["O", 0.4366, 0.4463, 0.8145], ["Ta", 0.2877, 0.3431, 0.3905], ["Ta", 0.1612, 0.2431, 0.1286], ["Ta", 0.2725, 0.6234, 0.5356], ["O", 0.1264, 0.0887, 0.0932], ["Ta", 0.0903, 0.6467, 0.7705], ["O", 0.5992, 0.8715, 0.957], ["O", 0.3236, 0.2179, 0.1174], ["Ta", 0.8018, 0.5416, 0.5144], ["Ta", 0.9405, 0.3183, 0.6563], ["O", 0.6315, 0.1581, 0.5023], ["Al", 0.6969, 0.6274, 0.2485], ["O", 0.3, 0.2705, 0.7109], ["O", 0.978, 0.7427, 0.6856], ["O", 0.0495, 0.1748, 0.6488], ["Al", 0.6556, 0.2788, 0.5911], ["Al", 0.0455, 0.5028, 0.4296], ["Al", 0.6032, 0.8744, 0.2912], ["O", 0.0316, 0.5488, 0.8817], ["O", 0.7998, 0.2441, 0.6585], ["O", 0.2017, 0.3291, 0.2624], ["Al", 0.4278, 0.5874, 0.3003], ["O", 0.3753, 0.8336, 0.0442], ["O", 0.9048, 0.1364, 0.4799], ["O", 0.39, 0.8744, 0.7859], ["Al", 0.5676, 0.4234, 0.4088], ["O", 0.7142, 0.8054, 0.7499], ["O", 0.403, 0.2064, 0.3642], ["O", 0.2015, 0.4948, 0.44], ["Ta", 0.7825, 0.9441, 0.7844], ["O", 0.7856, 0.653, 0.9575], ["Al", 0.8345, 0.8288, 0.263], ["O", 0.9936, 0.3374, 0.8044], ["O", 0.4206, 0.0644, 0.9727], ["Al", 0.3723, 0.7211, 0.7864], ["O", 0.8246, 0.8863, 0.9414], ["O", 0.1439, 0.7351, 0.4742], ["O", 0.9918, 0.3826, 0.5082], ["Ta", 0.8916, 0.4357, 0.2181], ["Ta", 0.6688, 0.2157, 0.8844], ["Al", 0.9434, 0.0502, 0.6108], ["Al", 0.3352, 0.8297, 0.3343], ["O", 0.3756, 0.6155, 0.1674], ["O", 0.7414, 0.129, 0.0106], ["O", 0.9273, 0.005, 0.7589], ["Ta", 0.9994, 0.7923, 0.5212], ["O", 0.695, 0.4114, 0.5071], ["Al", 0.6582, 0.677, 0.7141], ["Ta", 0.3687, 0.9205, 0.6057], ["O", 0.6048, 0.7029, 0.1181], ["O", 0.9052, 0.8379, 0.3954], ["O", 0.5066, 0.6611, 0.7314], ["O", 0.6149, 0.9923, 0.3819], ["O", 0.7555, 0.3458, 0.8976], ["O", 0.1567, 0.5683, 0.6541], ["O", 0.8582, 0.4708, 0.6547], ["O", 0.905, 0.4278, 0.0399], ["Ta", 0.5574, 0.1667, 0.3428], ["Al", 0.2046, 0.1814, 0.636], ["O", 0.7903, 0.1122, 0.2584], ["O", 0.0193, 0.5003, 0.2795], ["O", 0.4123, 0.4453, 0.3586], ["O", 0.9978, 0.2743, 0.2008], ["O", 0.5605, 0.1229, 0.1775], ["O", 0.2779, 0.0465, 0.6419], ["O", 0.8072, 0.5409, 0.3426], ["Al", 0.4516, 0.6942, 0.0711], ["Ta", 0.7404, 0.4933, 0.9719], ["O", 0.4629, 0.8473, 0.2638], ["O", 0.8309, 0.7205, 0.1637], ["O", 0.2206, 0.253, 0.5016], ["O", 0.3323, 0.9127, 0.4538], ["O", 0.2203, 0.7111, 0.8255], ["O", 0.5803, 0.2769, 0.7293], ["O", 0.4377, 0.6634, 0.925], ["Ta", 0.9134, 0.1784, 0.328], ["O", 0.7072, 0.9188, 0.1745], ["O", 0.579, 0.5631, 0.3319], ["Al", 0.7095, 0.0683, 0.1424], ["O", 0.7851, 0.9793, 0.6042], ["Ta", 0.7396, 0.7801, 0.0334], ["O", 0.6755, 0.0689, 0.806], ["O", 0.6796, 0.5534, 0.8144], ["O", 0.3742, 0.5067, 0.5988], ["O", 0.9562, 0.6133, 0.4912], ["O", 0.5252, 0.9538, 0.5981], ["Ta", 0.4263, 0.3622, 0.6886], ["Al", 0.4549, 0.1713, 0.0623], ["Ta", 0.0874, 0.9723, 0.2059], ["Al", 0.0112, 0.4072, 0.9299], ["O", 0.7065, 0.6525, 0.5735], ["Al", 0.5252, 0.5529, 0.8614], ["O", 0.3229, 0.7501, 0.6272], ["O", 0.0343, 0.9367, 0.5592], ["O", 0.354, 0.6804, 0.3964], ["O", 0.5023, 0.3414, 0.5376], ["O", 0.703, 0.7604, 0.3283], ["O", 0.7473, 0.5107, 0.148], ["Al", 0.6524, 0.0057, 0.5309], ["O", 0.5365, 0.2513, 0.9636], ["Ta", 0.4454, 0.9174, 0.933], ["O", 0.8366, 0.3258, 0.3269], ["O", 0.5839, 0.4886, 0.9991]]}, "run_times": ["r²SCAN and HSE06 on the channel's crystal in our DFT code (8 atoms): 46 s on 16 vCPUs (Intel Xeon).", "melt, quench and vibrations of the glass with PET-MAD, 6 runs (108 atoms): 1,697 to 1,790 s each on 4 vCPUs (AMD EPYC).", "r²SCAN relaxation of the glass in our DFT code, 6 runs (108 atoms): 125 to 575 s each on 16 vCPUs (AMD EPYC).", "levels of the glass in our DFT code, once with HSE06 and twice with dielectric-dependent PBE0, 6 runs (108 atoms): 189 to 618 s each on 16 vCPUs (AMD EPYC, Intel Xeon).", "melt and quench of the insulator on the channel with PET-MAD, 10 runs (238 atoms): 614 to 1,431 s each on 16 vCPUs (AMD EPYC, Intel Xeon).", "r²SCAN relaxation of the stack in our DFT code, 10 runs (238 atoms): 242 to 661 s each on 16 vCPUs (AMD EPYC, Intel Xeon)."]}